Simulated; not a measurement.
{"material": "AlN with La on 16.7% of the cation sites, with the dopants filling adjacent basal planes in turn, stress-free", "series": ["AlN with 8 La on cation sites, in a cell of 48 formula units, stress-free: the dopants' arrangement changes", "AlN with 8 X on cation sites, in a cell of 48 formula units, with the dopants filling adjacent basal planes in turn, stress-free: the element X changes", "AlN with n La on cation sites, in a cell of 48 formula units, with the dopants filling adjacent basal planes in turn, stress-free: the number n changes"], "method": "Plane-wave PAW DFT in our DFT code, with static nuclei, in a neutral periodic cell of 48 formula units, Al40La8N48. Structures were searched with the learned potential PET-MAD, which also proposed the steps, and relaxed on r²SCAN+rVV10's forces at the k-point (¼, ¼, ¼). Values in r²SCAN, PBEsol and LDA are each relaxed again in that functional, on its own lattice, and HSE06's are single points on the r²SCAN+rVV10 structures. Energies, gaps and charges are taken on four k-points that include Γ, after a search for lower electronic states, which also tries spin in the main method, and in the others if the gap is narrow. A gap is between the last filled and the first empty level there, a defect's included. The smooth cutoff is centred at 570 eV, or 510 eV in HSE06. The cell's size and c/a are free, and it keeps its hexagonal or cubic shape. Coordinations are Hoppe's effective ones, with their weighted bond lengths. The layered structure is the wurtzite's own cell, relaxed with each column's mean buckling held at zero, so it needn't be a minimum. Rock salt and zinc blende have a quasi-random arrangement of their own. Two cells' levels are lined up by the mean electrostatic potential at their N atoms. There is no vibrational, surface or interface energy.", "known_errors": ["The checks against measurements give mean differences, for r²SCAN+rVV10 unless another method is named. Our marks were set beforehand. A value's is in brackets, and changes between compositions or stresses have to be within 50% of their size, with 80% going the right way.", "The lattice constant a, against AlScN and GaScN films: 0.8% off on 13 values (mark 1%); the changes are 31% off; 9 of 9 go the right way. This met our marks.", "The ratio c/a, against AlScN, AlBN, GaScN and ZnMgO films: 0.9% off on 20 values (mark 1.5%); the changes are 33% off; 12 of 12 go the right way. This met our marks.", "The HSE06 gap, against AlScN, AlBN, AlYN and ZnMgO films: 12% off on 13 values (mark 10%); the changes are 39% off; 7 of 8 go the right way. This missed our marks.", "The dopant's share past which rock salt is lower than wurtzite, against where it first appears in films: 33% off on 4 values (mark 25%). This missed our marks. It's 49% against 35 to 40% in AlScN, 37% against 58% in ZnMgO, and 19% against 30% in AlCrN.", "Other dopants weren't checked, nor the effects of vacancies or strain.", "VASP's r²SCAN+rVV10 differs by 1% on 7 energies (of 339 meV per formula unit on average).", "In undoped crystals, on 33 energies (of 350 meV per formula unit on average), the differences from the RPA are 3% for r²SCAN+rVV10, 5% for r²SCAN, 9% for PBEsol, 6% for LDA and 4% for HSE06.", "A doped cell's stress-free phases are searched twice, the second time harder. So a lower form may remain.", "Another quasi-random arrangement of the dopants changed 36 energies between phases by 5% on average, and 27 meV per formula unit at most."], "energy_over_the_wurtzite_phase_meV_per_formula_unit": {"layered hexagonal (held flat)": {"r²SCAN+rVV10": 388.8, "r²SCAN": 391.6, "PBEsol": 332.3, "LDA": 344.4, "HSE06": 373.3, "methods_agree_on_the_sign": "yes"}, "zinc blende": {"r²SCAN+rVV10": -53.9, "r²SCAN": -53.0, "PBEsol": -43.6, "LDA": -45.2, "HSE06": -55.1, "methods_agree_on_the_sign": "yes"}}, "lowest_of_these": {"r²SCAN+rVV10": "zinc blende", "r²SCAN": "zinc blende", "PBEsol": "zinc blende", "LDA": "zinc blende", "HSE06": "zinc blende"}, "changes": {"from": "AlN with La on 16.7% of the cation sites, stress-free", "the wurtzite phase's own energy, in meV per formula unit": {"r²SCAN+rVV10": 109.8, "r²SCAN": 109.4, "PBEsol": 98.7, "LDA": 100.2, "HSE06": 117.5, "methods_agree_on_the_sign": "yes"}, "the layered hexagonal (held flat) phase's energy over the wurtzite phase's, in meV per formula unit": {"r²SCAN+rVV10": 57.2, "r²SCAN": 54.7, "PBEsol": 55.3, "LDA": 61.1, "HSE06": 49.1, "methods_agree_on_the_sign": "yes"}, "the zinc blende phase's energy over the wurtzite phase's, in meV per formula unit": {"r²SCAN+rVV10": -109.8, "r²SCAN": -109.4, "PBEsol": -98.7, "LDA": -100.3, "HSE06": -117.5, "methods_agree_on_the_sign": "yes"}, "the wurtzite phase's gap, in eV": {"r²SCAN+rVV10": -0.88, "r²SCAN": -0.86, "PBEsol": -0.74, "LDA": -0.84, "HSE06": -0.92, "methods_agree_on_the_sign": "yes"}, "the wurtzite phase's last filled and first empty levels, in eV": {"HSE06": [0.41, -0.52]}}, "phases": {"wurtzite": {"search": "PET-MAD relaxed 51 starts, of which 50 kept this phase, and r²SCAN+rVV10 refined 2.", "r²SCAN+rVV10": {"a_A": 3.222, "c_A": 5.289, "c_over_a": 1.642, "mean_u": 0.3787, "least_and_most_buckling_of_a_column_A": [0.45, 0.78], "volume_per_cation_site_A3": 23.78, "by_element": {"Al": {"coordination": 3.9, "bond_A": 1.919, "bader_charge_e": 2.48}, "La": {"coordination": 3.7, "bond_A": 2.258, "bader_charge_e": 1.69}, "N": {"coordination": 3.6, "bond_A": 1.937, "bader_charge_e": -2.35}}}, "r²SCAN": {"a_A": 3.228, "c_A": 5.297}, "PBEsol": {"a_A": 3.228, "c_A": 5.28}, "LDA": {"a_A": 3.201, "c_A": 5.243}, "gap_eV": {"r²SCAN+rVV10": 1.94, "r²SCAN": 1.98, "PBEsol": 1.52, "LDA": 1.52, "HSE06": 2.7}}, "layered hexagonal (held flat)": {"r²SCAN+rVV10": {"a_A": 3.461, "c_A": 4.546, "c_over_a": 1.314, "mean_u": 0.5, "least_and_most_buckling_of_a_column_A": [0.0, 0.0], "volume_per_cation_site_A3": 23.58, "by_element": {"Al": {"coordination": 4.2, "bond_A": 1.969, "bader_charge_e": 2.48}, "La": {"coordination": 4.0, "bond_A": 2.249, "bader_charge_e": 1.76}, "N": {"coordination": 3.8, "bond_A": 1.972, "bader_charge_e": -2.36}}}, "r²SCAN": {"a_A": 3.464, "c_A": 4.575}, "PBEsol": {"a_A": 3.479, "c_A": 4.479}, "LDA": {"a_A": 3.452, "c_A": 4.44}, "gap_eV": {"r²SCAN+rVV10": 0.95, "r²SCAN": 0.91, "PBEsol": 0.61, "LDA": 0.75, "HSE06": 1.65}, "last_filled_and_first_empty_levels'_shifts_from_the_wurtzite_phase_eV": {"HSE06": [1.37, 0.32]}}, "rock salt": {"search": "PET-MAD relaxed 27 starts, of which 0 kept this phase, and r²SCAN+rVV10 refined 2.", "not_found": "In r²SCAN+rVV10 it distorted past our own limit of 0.40 Å rms. It ended 0.50 Å rms from that lattice's sites. That end lies at +321.6 meV per formula unit from the wurtzite phase."}, "zinc blende": {"search": "PET-MAD relaxed 51 starts, of which 51 kept this phase, and r²SCAN+rVV10 refined 2.", "r²SCAN+rVV10": {"a_A": 4.556, "volume_per_cation_site_A3": 23.64, "by_element": {"Al": {"coordination": 3.9, "bond_A": 1.914, "bader_charge_e": 2.48}, "La": {"coordination": 4.0, "bond_A": 2.337, "bader_charge_e": 1.78}, "N": {"coordination": 3.5, "bond_A": 1.922, "bader_charge_e": -2.36}}}, "r²SCAN": {"a_A": 4.563}, "PBEsol": {"a_A": 4.56}, "LDA": {"a_A": 4.524}, "gap_eV": {"r²SCAN+rVV10": 2.74, "r²SCAN": 2.77, "PBEsol": 2.21, "LDA": 2.29, "HSE06": 3.54}, "last_filled_and_first_empty_levels'_shifts_from_the_wurtzite_phase_eV": {"HSE06": [-0.49, 0.35]}}}, "r²SCAN+rVV10_structure_of_the_wurtzite_phase": {"cell_A": [[9.666, 0.0, 0.0], [0.0, 11.161, 0.0], [0.0, 0.0, 10.578]], "fractional_positions": {"Al": "0.0032 0.0121 0.9847; 0.1590 0.2462 0.9855; 0.9991 0.1664 0.2428; 0.1664 0.4158 0.2732; 0.0002 0.0056 0.5001; 0.1622 0.2465 0.4997; 0.9996 0.1678 0.7417; 0.1593 0.4100 0.7284; 0.9999 0.6656 0.2851; 0.1665 0.9173 0.2735; 0.9954 0.4951 0.4971; 0.1648 0.7536 0.5022; 0.0001 0.6650 0.7224; 0.1638 0.9239 0.7303; 0.3329 0.1680 0.2719; 0.4986 0.4186 0.2719; 0.3321 0.0028 0.5033; 0.5004 0.2518 0.5010; 0.3299 0.1712 0.7330; 0.5010 0.4195 0.7307; 0.3322 0.6668 0.2848; 0.4987 0.9159 0.2857; 0.3309 0.4971 0.5023; 0.5018 0.7471 0.5037; 0.3307 0.6678 0.7230; 0.5053 0.9165 0.7242; 0.8365 0.2466 0.9863; 0.6658 0.1672 0.2748; 0.8279 0.4149 0.2602; 0.6705 0.0012 0.4985; 0.8367 0.2497 0.4985; 0.6733 0.1665 0.7280; 0.8282 0.4117 0.7366; 0.6683 0.4937 0.9804; 0.6664 0.6660 0.2732; 0.8356 0.9150 0.2744; 0.6676 0.4970 0.5020; 0.8329 0.7504 0.5026; 0.6698 0.6607 0.7298; 0.8394 0.9209 0.7301", "La": "0.9873 0.4879 0.0079; 0.1600 0.7631 0.0030; 0.3379 0.0088 0.0013; 0.5160 0.2587 0.0014; 0.3183 0.4939 0.9981; 0.5051 0.7384 0.0005; 0.6847 0.0034 0.0106; 0.8379 0.7500 0.9999", "N": "0.0000 0.9963 0.1836; 0.1688 0.2526 0.1842; 0.9988 0.1672 0.4282; 0.1649 0.4110 0.4515; 0.0006 0.0082 0.6770; 0.1609 0.2452 0.6769; 0.9975 0.1707 0.9345; 0.1492 0.3900 0.9031; 0.9992 0.5002 0.2365; 0.1658 0.7489 0.2380; 0.9991 0.6649 0.4624; 0.1633 0.9214 0.4519; 0.9934 0.4947 0.6790; 0.1649 0.7565 0.6806; 0.0063 0.6575 0.8971; 0.1511 0.9421 0.9062; 0.3343 0.9999 0.2337; 0.4998 0.2506 0.2316; 0.3306 0.1696 0.4511; 0.5014 0.4187 0.4510; 0.3344 0.0035 0.6842; 0.5013 0.2509 0.6840; 0.3173 0.1884 0.9106; 0.5119 0.4358 0.9072; 0.3319 0.5020 0.2324; 0.4982 0.7507 0.2362; 0.3317 0.6658 0.4628; 0.4996 0.9163 0.4632; 0.3282 0.4960 0.6829; 0.5041 0.7462 0.6825; 0.3255 0.6707 0.8974; 0.5149 0.9153 0.8995; 0.6659 0.9990 0.2414; 0.8279 0.2485 0.1825; 0.6699 0.1699 0.4528; 0.8270 0.4123 0.4400; 0.6724 0.0015 0.6780; 0.8397 0.2497 0.6776; 0.6941 0.1706 0.9032; 0.8057 0.3965 0.9189; 0.6644 0.5011 0.1859; 0.8346 0.7484 0.2333; 0.6681 0.6619 0.4519; 0.8395 0.9177 0.4519; 0.6688 0.4960 0.6774; 0.8318 0.7523 0.6828; 0.6798 0.6394 0.9052; 0.8646 0.9287 0.9060"}}, "run_times": ["one phase's search with PET-MAD, and its r²SCAN+rVV10 relaxations in our DFT code, 6 runs (96 atoms): 189 to 719 s each on 4 vCPUs (AMD EPYC).", "one route's r²SCAN+rVV10 relaxations and elastic bands in our DFT code, with starts and steps from PET-MAD (96 atoms): 1,865 s on 4 vCPUs (AMD EPYC).", "r²SCAN+rVV10 single points in our DFT code, with a search for lower electronic states and Bader charges (96 atoms): 357 s on 8 vCPUs (AMD EPYC).", "the phases, bands and saddle relaxed again in r²SCAN, in our DFT code, with steps from PET-MAD (96 atoms): 4,194 s on 8 vCPUs (Intel Xeon).", "r²SCAN single points in our DFT code, with a search for lower electronic states (96 atoms): 390 s on 8 vCPUs (Intel Xeon).", "the phases, bands and saddle relaxed again in PBEsol, in our DFT code, with steps from PET-MAD (96 atoms): 3,364 s on 8 vCPUs (Intel Xeon).", "PBEsol single points in our DFT code, with a search for lower electronic states (96 atoms): 440 s on 8 vCPUs (AMD EPYC).", "the phases, bands and saddle relaxed again in LDA, in our DFT code, with steps from PET-MAD (96 atoms): 990 s on 8 vCPUs (AMD EPYC).", "LDA single points in our DFT code, with a search for lower electronic states (96 atoms): 123 s on 8 vCPUs (Intel Xeon).", "HSE06 single points in our DFT code, with a search for lower electronic states (96 atoms): 56 s on one H100."]}